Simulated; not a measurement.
{"formula": "Ba2AmS6", "space_group": "P4_2/nmc", "property": "orbital make-up of the electronic states", "method": {"name": "r²SCAN+rVV10, with Löwdin's projections of the states", "program": "our DFT code", "known_error": "In our tests on 61 crystals, our DFT code and VASP agreed within 0.05 eV on a centre and 1 point on a share nine times in ten, but another choice of orbitals often changes a share by 10 to 60% of itself, and typically moves a centre by 0.1 eV, or by 0.3 for an early metal's d and 0.7 for a metal's p."}, "notes": ["Our DFT code projects the states on free atoms' orbitals, made orthogonal by Löwdin's method, and our own script averages over energy, so counts and shares are approximate.", "A shell's centre is the mean energy of the middle 80% of its filled states, over all its element's atoms, and its marks are the means around their 10% and 90% points. Its count includes its share of the bonds, so a formally empty shell has one too.", "Energies are from the valence-band top, and states are counted down to −12 eV, or −17 for Ba 5p, Am 6d and S 3p. A shell may have gaps between its marks, so its centre is a mean and needn't be a level. Weight in a distant band can pull a mark far out, and the centre too.", "In reality the 5f states of Am are much changed by spin–orbit coupling and by correlation, which are left out, so their figures are only a rough guide.", "The shares of the highest filled and the lowest empty state are means over any states that are degenerate with them. Those within 0.3 eV can differ, since a flatter band nearby can outweigh that state.", "The rest of the states lies in shells that aren't named, such as most elements' outer s, or in no orbital, as between the atoms. Most metals' empty p shells aren't projected on, so their neighbours' counts and shares take in part of that weight.", "The empty d shell of Ba is projected on for the shares, and not for the counts.", "The d shells of Ba and Am are wide enough to take in part of the neighbours' states, so their weight in the filled states can be too high.", "These states are calculated without spin–orbit coupling, which would split Ba 5p.", "The remaining notes are on the crystal's structure and ground state.", "Nearly all the compounds of Am from which the hull is built are copies of like elements' compounds, so a missing competing phase is likelier than usual.", "A partly filled 5f shell has several states in r²SCAN, and a calculation can end in one that is up to 0.1 eV per atom above the lowest, with another gap and another ranking of the magnetic orders. In our tests against measurement, r²SCAN bound trivalent americium too weakly, by about 0.8 eV for each Am atom, and tetravalent by 0.4. So it can make americium divalent where it really isn't.", "The ground state's moments on americium are the spins alone, without the orbital moments that spin–orbit coupling brings. In trivalent americium, the usual kind, the orbital moment cancels the spin, so americium may really have no moment.", "r²SCAN puts the filled 5f levels of americium too high and the empty ones too low, so the real gap may be much wider than r²SCAN's.", "The ground state's two gaps alone don't show whether spin–orbit coupling has inverted the bands.", "r²SCAN+rVV10 can choose the wrong magnetic order, or give one to a crystal that really has none."], "values": {"filled_shells": {"Ba 5p": {"electrons_per_atom": 6.0, "centre_eV": -12.54, "lower_mark_eV": -13.0, "upper_mark_eV": -11.5}, "Am 6d": {"electrons_per_atom": 2.4, "centre_eV": null, "lower_mark_eV": null, "upper_mark_eV": -1.5}, "Am 5f": {"electrons_per_atom": 6.3, "centre_eV": -1.26, "lower_mark_eV": -2.2, "upper_mark_eV": -0.5}, "S 3p": {"electrons_per_atom": 4.6, "centre_eV": -2.64, "lower_mark_eV": -5.4, "upper_mark_eV": -0.7}}, "shares_within_0.3_eV_of_the_valence_band_top_percent": {"S 3p": 73, "Am 5f": 18, "Ba 5d": 4, "Am 6d": 2, "the rest": 3}, "shares_within_0.3_eV_of_the_conduction_band_bottom_percent": {"Am 5f": 47, "S 3p": 44, "Ba 5d": 3, "Am 6d": 3, "the rest": 3}, "shares_of_the_highest_filled_state_percent": {"S 3p": 86, "Am 5f": 8, "Am 6d": 2, "Ba 5d": 1, "the rest": 3}, "shares_of_the_lowest_empty_state_percent": {"Am 5f": 56, "S 3p": 33, "Ba 5d": 6, "Am 6d": 2, "the rest": 3}, "other_spins_edge_below_the_valence_band_top_eV": 0.17, "other_spins_edge_above_the_conduction_band_bottom_eV": 1.26, "top_and_bottom_have_opposite_spins": false}, "structure": {"origin_choice": 2, "cell": {"a": 5.423, "c": 15.794}, "sites": [["Ba", "4c", 0.75, 0.25, 0.1183], ["Am", "2a", 0.75, 0.25, 0.75], ["S", "4d", 0.25, 0.25, 0.2311], ["S", "8g", 0.25, 0.5594, 0.4184]], "relaxed_in": "r²SCAN+rVV10", "starting_structure": "a guess, made by putting other elements into another crystal's structure, with its cell estimated from like compounds, by learned potentials and a fit to DFT's volumes"}, "ground_state": {"method": "r²SCAN+rVV10", "program": "our DFT code", "energy_above_hull_meV_per_atom": 23, "magnetic_order": "ferromagnetic"}, "notes_on_the_results": {"notes": ["Part of Am 6d lies far down, among the s bands, which pull its lower mark down to −13.2 eV, and can pull its centre too, which comes out at −5.24 eV, so neither is given as a value.", "The highest energy at which Ba 5p holds most of the states is −12.28 eV, and the next band begins 0.20 eV above that."]}, "run_times": {"this_property": ["Our DFT code, r²SCAN+rVV10 single point with density of states, 2 runs (18 atoms, 108 k-points, 400-point k-mesh for the density of states, spin-polarised): 82 s to 1.9 min each on 16 vCPUs (Intel Xeon).", "Of these, the runs added for the analysis of the shells (methods run: r²SCAN+rVV10) used 31 vCPU-minutes.", "Of these, the runs added for the analysis of the band edges (methods run: r²SCAN+rVV10) used 22 vCPU-minutes.", "A calculation may also rest on runs that weren't added for it."]}}